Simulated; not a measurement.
{"formula": "Cs3Bi2PuS6", "space_group": "C2/m", "property": "band gap", "method": {"name": "HSE06, without phonons or spin–orbit coupling", "program": "dft", "known_error": "We have no test on such magnets, and in our tests on four magnetic dioxides of actinides HSE06 missed the measured gap by 0.3 eV on average."}, "notes": ["The least direct gap is taken within one spin.", "Spin–orbit coupling, which is left out, may narrow this gap.", "In our tests on 266 insulators with bismuth, it took 0.45 eV off the gap in the median, and up to 1.7.", "HSE06 with spin–orbit coupling isn't set up here for magnets.", "Coordinates of k are in the reciprocal axes of the conventional cell.", "The remaining notes are on the crystal's structure and ground state.", "A partly filled 5f shell has several states in r²SCAN, and a calculation can end in one that is up to 0.1 eV per atom above the lowest, with another gap and another ranking of the magnetic orders.", "r²SCAN puts the filled 5f levels of plutonium too high and the empty ones too low, so the real gap may be much wider than r²SCAN's.", "The ground state's two gaps alone don't show whether spin–orbit coupling has inverted the bands.", "r²SCAN+rVV10 can choose the wrong magnetic order, or give one to a crystal that really has none."], "caution": "The crystal's structure or ground state is in some doubt; see the notes after the results.", "structure": {"cell": {"a": 7.235, "b": 12.5, "c": 8.368, "beta": 106.82}, "sites": [["Cs", "2a", 0, 0, 0], ["Cs", "4g", 0, 0.3311, 0], ["Bi", "4h", 0, 0.1665, 0.5], ["Pu", "2d", 0, 0.5, 0.5], ["S", "4i", 0.2318, 0, 0.6905], ["S", "8j", 0.2283, 0.3349, 0.6881]], "relaxed_in": "r²SCAN+rVV10", "starting_structure": "a calculated one from the Alexandria database"}, "values": {"band_gap_eV": 2.39, "gap_type": "indirect", "valence_top_at": "zone-boundary point k = (0, 1, 0.5)", "conduction_bottom_at": "zone-boundary point k = (0, 0, 0.5)", "least_direct_gap_eV": 2.49, "least_direct_gap_at": "zone-boundary point k = (0, 0, 0.5)", "band_gap_with_spin_orbit_eV": null}, "ground_state": {"method": "r²SCAN+rVV10", "program": "dft", "energy_above_hull_meV_per_atom": 0, "band_gap_eV": 1.01, "band_gap_with_spin_orbit_eV": 0.51, "magnetic_order": "ferromagnetic", "kind_of_order_is_decided_in_this_method": false}, "notes_on_the_results": {"notes": ["Both edges belong to the majority spin.", "The remaining notes are on the crystal's structure and ground state.", "The ground state's moments on plutonium are the spins alone, without the orbital moments that spin–orbit coupling brings. The real moments on plutonium, and their order, may be quite different, or they may vanish.", "The magnetic order is undecided, since the lowest states are too close to rank with confidence.", "The magnetic order is in doubt, since the runs that ranked the orders may have filled the orbitals differently.", "A run with spin–orbit coupling can settle in several states, so it was started both afresh and from the saved density of a run without the coupling. The start from the density gives the values with the coupling, since it ended 14 meV per Pu atom below the fresh start, which had a gap of 0.44 eV. These starts can't rule out a still lower state. Each run that read the density was on the DFT code, and its time includes a repeat of the run that saved it."]}, "run_times": {"this_property": ["HSE06 single point with band energies, 2 runs (12 atoms, 3×3×3 k-mesh, bands at 6 k-points, spin-polarised): 3.4 to 3.5 min each on 16 vCPUs (AMD EPYC).", "PBEsol+U single point, 3 runs (12 atoms, 8 k-points, spin-polarised): 14 to 58 s each on 4 vCPUs (Intel Xeon), summing to 1.7 min.", "PBEsol+U search for the lowest filling of the orbitals (12 atoms, 8 k-points, spin-polarised, light settings): 2.5 min on 4 vCPUs (Intel Xeon).", "Together these used 2.1 vCPU-hours."]}}